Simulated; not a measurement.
{"formula": "K2AgFeF6", "space_group": "R-3", "property": "band gap", "method": {"name": "HSE06, without phonons or spin–orbit coupling", "program": "dft", "known_error": "In our tests on 44 magnetic insulators of 3d metals, HSE06 missed the measured gap, mostly an edge of absorption, by 0.7 eV on average, and was usually too wide."}, "notes": ["Whether the gap is direct is judged in the zone of the magnetic cell, which is twice as large as the crystal's primitive cell and folds its bands.", "Excitations within a partly filled d shell can absorb light far below this gap.", "The remaining notes are on the crystal's structure and ground state.", "r²SCAN+U can choose the wrong magnetic order, or give one to a crystal that really has none."], "structure": {"cell": {"a": 6.124, "c": 14.259}, "sites": [["K", "6c", 0, 0, 0.2525], ["Ag", "3a", 0, 0, 0], ["Fe", "3b", 0, 0, 0.5], ["F", "18f", 0.0435, 0.455, 0.2449]], "relaxed_in": "r²SCAN+U (U = 2.5 eV on Fe)", "starting_structure": "a calculated one from the Open Quantum Materials Database"}, "values": {"band_gap_eV": 3.54, "gap_type": "indirect, but nearly direct", "least_direct_gap_eV": 3.56, "sizes_of_the_largest_moments_within_atomic_spheres_μB": {"Fe": 4.11}}, "ground_state": {"method": "r²SCAN+U", "program": "dft", "energy_above_hull_meV_per_atom": 6, "band_gap_eV": 2.16, "magnetic_order": "antiferromagnetic"}, "run_times": {"this_property": ["HSE06 single point with band energies (20 atoms, 24 k-points, bands at 5 k-points, spin-polarised): 72 s on 16 vCPUs (Intel Xeon)."]}}